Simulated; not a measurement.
{"formula": "C8H18Cl4Si2", "space_group": "P-1", "property": "lattice thermal conductivity", "of": {"temperature_K": 600}, "method": {"name": "the phonons' Boltzmann equation with three-phonon, four-phonon and isotope scattering, and wave-like tunnelling between branches, on forces from r²SCAN+rVV10", "program": "The DFT code, phono3py 4.13 and FourPhonon 1.3, with our own scripts for the force constants", "known_error": "In our tests near 300 K, some in PBEsol, crystals that were too anharmonic for this method or had imaginary modes came out at 0.3 to 4 times the measured value."}, "notes": ["An element's sites are numbered in the order in which the structure lists them.", "Wavevectors q are in the reciprocal axes of the conventional cell.", "The remaining notes are on the crystal's structure and ground state.", "In a crystal of molecules, the gap in r²SCAN+rVV10 was typically 35 to 45% narrower than by G₀W₀ in our tests."], "caution": "Some of these results are doubtful; see the notes after them.", "structure": {"cell": {"a": 6.581, "b": 7.354, "c": 8.675, "alpha": 94.83, "beta": 108.12, "gamma": 112.17}, "sites": [["Si", "2i", 0.017, 0.0192, 0.1405], ["C", "2i", 0.0645, 0.27, 0.255], ["C", "2i", 0.0688, 0.2548, 0.431], ["C", "2i", 0.1366, 0.6755, 0.8376], ["C", "2i", 0.3014, 0.4318, 0.2652], ["H", "2i", 0.1007, 0.8526, 0.5704], ["H", "2i", 0.1071, 0.403, 0.5001], ["H", "2i", 0.1075, 0.5299, 0.7697], ["H", "2i", 0.1447, 0.6612, 0.9635], ["H", "2i", 0.2061, 0.2114, 0.5003], ["H", "2i", 0.3087, 0.7872, 0.847], ["H", "2i", 0.3023, 0.4513, 0.142], ["H", "2i", 0.3322, 0.5764, 0.336], ["H", "2i", 0.4496, 0.3972, 0.328], ["Cl", "2i", 0.2882, 0.2038, 0.857], ["Cl", "2i", 0.2965, 0.9561, 0.2693]], "relaxed_in": "r²SCAN+rVV10", "starting_structure": "a measured one from the Crystallography Open Database"}, "values": {"conductivity_W_per_m_K": null}, "ground_state": {"method": "r²SCAN+rVV10", "program": "dft", "energy_above_hull_meV_per_atom": 49, "magnetic_order": "none"}, "notes_on_the_results": {"notes": ["The conductivity isn't settled, since the calculation gives its phonons a mean width of 67.5% of their frequencies, counting none as over 100%, which is too wide for the method, whose limit is 8%. That width may be the method's error, since the crystal has stiff bonds, with phonons up to 3102 cm⁻¹, and where such bonds swing, as in a molecular ion, this method can overstate four-phonon scattering. Without four-phonon scattering, whose calculated rates are unsure once they are so high, the mean width would be 7.7%. The fitted force constants give no imaginary phonon.", "The mesh of phonons is too coarse for it. Much of the heat would pass by tunnelling between modes, which this method overestimates in a crystal of weakly bound layers, chains or molecules. The solution itself came to 6.60 W/(m K), as a mean over directions. That and the figures below may be far off, and count as no values. In our tests, crystals that were too anharmonic mostly came out at 0.4 to 0.9 times their measured conductivities, but CuI at 4 times. The force constants were fitted to the forces in 142 randomly displaced supercells, with Born charges found by perturbation theory with r²SCAN.", "By direction, the solution came to 6.99 W/(m K) along a, 6.51 along b and 5.98 along c, and its principal values are 5.90, 6.40 and 7.50. The lowest lies 14° from c. The lowest isn't settled, since much of it is tunnelling between modes, which this method overestimates across weakly bound layers or chains. The middle principal value, 6.40, may be too high, since 100% of it is tunnelling between modes, which this method overestimates across weakly bound chains or molecules.", "The heat capacity is 2.26 MJ/(m³ K). In displacements as large as classical thermal motion's, the cubic forces are 20% of the harmonic ones. The strongest bonds set that figure, which says little of a loosely held atom. Over all the modes, most of which carry little heat, the phonons' widths are on average 67.5% of their frequencies, and would be 7.7% without four-phonon scattering. Four-phonon collisions make 60% of the scattering of those that carry the heat.", "Half of the heat is carried by phonons below 29 cm⁻¹, and nine tenths below 547, in a spectrum that reaches 3102 and whose widest gap runs from 1505 to 3002. Half is carried by free paths of over 0.93 nm, in modes that hold 0.36% of the heat capacity. Half is carried by phonons that are faster than 1.7 km/s, and half by those that live longer than 0.52 ps. These medians follow whichever modes still carry the heat, so more scattering can raise them.", "By frequency, in steps of 100 cm⁻¹ from zero, the shares of the heat are 84, 1, 0, 0, 2 and 11%. By branch, counted from the lowest at each wavevector, the first 6 carry 32, 24, 20, 2, 3 and 2%, and the other 90 together 17%.", "These are the 8 modes with the largest shares of the heat on this mesh of 175 wavevectors, each with its number of equivalent wavevectors, its frequency, speed and lifetime, and their joint share: branch 3 at q = (0, 1/5, 0), ×2, 33 cm⁻¹, 3.1 km/s, 0.78 ps, 7.0%; branch 1 at q = (0, 1/5, 0), ×2, 15 cm⁻¹, 2.2 km/s, 1.4 ps, 6.4%; branch 1 at q = (1/7, −1/5, 0), ×2, 15 cm⁻¹, 2.1 km/s, 1.1 ps, 4.8%; branch 2 at q = (1/7, 0, 0), ×2, 16 cm⁻¹, 1.9 km/s, 1.6 ps, 4.5%; branch 3 at q = (0, 0, 1/5), ×2, 29 cm⁻¹, 2.9 km/s, 0.49 ps, 3.4%; branch 2 at q = (0, 1/5, 0), ×2, 20 cm⁻¹, 1.9 km/s, 0.97 ps, 3.4%; branch 2 at q = (1/7, −1/5, 0), ×2, 19 cm⁻¹, 1.8 km/s, 1.00 ps, 3.0%; branch 1 at q = (1/7, 0, −1/5), ×2, 19 cm⁻¹, 1.8 km/s, 0.88 ps, 2.4%. The modes nearest Γ also stand for the longer waves that the mesh misses, so their shares, and those of the lowest frequencies, depend on the mesh. The four-phonon rates are sampled at random, so the lifetime and share of a mode that is scattered mostly that way can be far off.", "It would be 1% higher without four-phonon scattering, the same with one isotope of each element, and the same by relaxation times. Tunnelling between modes gives 100% of it, or 6.6 W/(m K), which is left out of the shares of the heat above. In grains of 100 nm, whose walls scatter every phonon, it is 6.60 W/(m K), or 100% as much. That includes 6.6 W/(m K) of tunnelling, which was calculated again with the walls' scattering added to the modes' widths. Of the heat in those grains, tunnelling aside, half is carried below 29 cm⁻¹ and nine tenths below 548, and the lowest three branches carry 76%. Tunnelling isn't calculated again for the mean values without four-phonon scattering and with one isotope of each element, but is held at 6.6 W/(m K).", "By the fitted force constants, the lowest optical mode at Γ is 43 cm⁻¹, with 84% of its kinetic energy on Cl (48% on Cl2 and 37% on Cl1); and the lowest mode of the waves that double the cell, at q = (1/2, 0, 0), is 11 cm⁻¹, with 44% of its kinetic energy on Cl (33% on Cl2 and 11% on Cl1), 34% on C (12% on C4) and 15% on Si. Under 40 cm⁻¹ the fit can be off by tens of cm⁻¹, and can hide a weak instability. A mode can be low because its atoms are heavy, so these shares needn't show which atom is held most loosely.", "At 600 K its phonons are strongly damped. Heat then also shifts their frequencies, which is left out, and can change the value by a third or more. The widths and the four-phonon share may be too high, and the conductivity too low, since the crystal has stiff bonds, with phonons up to 3102 cm⁻¹, and where such bonds swing, as in a molecular ion, this method can overstate four-phonon scattering. Hydrogen's zero-point motion is large, and its effect on the force constants is left out. In our test, r²SCAN gave LiH 1.5 times its measured conductivity, and NaH 3 times a pressed pellet's.", "In its harmonic spectrum, by frozen waves, a mode at Γ or on the zone's boundary is too soft, beside the calculation's noise, to be sure of its frequency or that it's real.", "The remaining notes are on the crystal's structure and ground state.", "Its volume ends 6% smaller than in the measured structure from which it began. The calculation leaves out thermal and zero-point expansion."]}, "run_times": {"this_property": ["Drawing of randomly displaced supercells: 8 s on 4 vCPUs (AMD EPYC).", "r²SCAN+rVV10 single point, 146 runs: from 5 s (96 atoms, 4 k-points) to 44 s (128 atoms, 4 k-points) on 16 vCPUs (Intel Xeon), summing to 32 min.", "r²SCAN DFPT permittivity and Born charges with their ground state (32 atoms, 36 k-points, further k-points of its own for the field's response): 17 s on 16 vCPUs (Intel Xeon).", "phono3py and FourPhonon, phonon Boltzmann transport with three-phonon scattering and randomly sampled four-phonon processes, after a fit of force constants to given forces (32 atoms, 175 three-phonon q-points): 26 min on 32 vCPUs (AMD EPYC).", "Together these used 22 vCPU-hours."]}}